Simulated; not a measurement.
{"material": "amorphous As₃₂Ge₂₄Te₄₄", "nominal_atomic_percent": {"As": 32.0, "Ge": 24.0, "Te": 44.0}, "how_its_cells_were_made": "A learned potential (a NEP) cooled 6 melts of about 100 atoms (starting temperature 1200 K) at 0.7 K/ps, under 0.3 GPa, and another, PET-MAD, annealed them. VASP, in r²SCAN+rVV10 without spin, then relaxed each glass's atoms and volume at 0 K. The melts were cooled under a load, which was chosen to bring six trial glasses near their measured densities. So fast a quench leaves more disorder than a real glass has, and the composition may really crystallise or unmix.", "cell": "Number 1 of 6. One cell's values scatter about the glass's.", "atoms_in_the_cell": {"As": 32, "Ge": 24, "Te": 44}, "structure": {"method": "A learned potential's quench, last relaxed in r²SCAN+rVV10 by our DFT code.", "cubic_cell_side_angstrom": 14.687, "positions_angstrom": {"As": [[2.95, 6.39, 6.9], [9.04, 0.19, 5.96], [1.19, 6.34, 8.6], [4.65, 14.38, 6.98], [6.63, 9.18, 10.35], [13.16, 8.1, 5.52], [6.74, 1.98, 8.29], [14.29, 14.63, 13.12], [9.01, 7.17, 0.47], [5.9, 8.79, 2.89], [4.52, 5.68, 1.97], [4.9, 7.88, 0.83], [8.68, 5.03, 1.69], [4.59, 1.72, 9.61], [0.73, 13.18, 6.5], [14.53, 4.58, 11.11], [0.5, 9.56, 5.56], [12.16, 4.63, 4.62], [3.7, 3.99, 9.06], [14.18, 6.11, 4.48], [0.87, 12.65, 2.76], [4.67, 7.44, 8.39], [3.23, 10.7, 8.39], [12.68, 5.25, 8.5], [1.5, 8.0, 10.44], [7.04, 9.55, 12.8], [13.71, 0.44, 9.05], [2.3, 12.41, 4.76], [4.92, 5.79, 10.22], [0.87, 2.94, 6.52], [8.39, 12.96, 7.29], [5.6, 6.55, 4.0]], "Ge": [[2.7, 13.09, 7.93], [14.57, 2.11, 14.3], [6.22, 12.62, 6.13], [12.84, 0.89, 11.35], [7.96, 1.21, 11.48], [8.26, 0.91, 0.47], [6.61, 1.91, 4.27], [9.39, 9.26, 12.09], [10.55, 12.97, 13.38], [13.79, 7.26, 7.73], [9.84, 11.19, 6.25], [6.82, 7.45, 14.05], [0.78, 0.73, 5.21], [13.22, 3.67, 6.67], [6.42, 4.51, 0.93], [8.94, 13.76, 3.83], [4.82, 10.91, 10.28], [10.03, 7.96, 8.99], [11.52, 14.33, 6.27], [8.0, 5.87, 3.89], [9.81, 7.62, 4.25], [5.49, 3.9, 7.35], [0.19, 10.28, 3.17], [13.28, 2.95, 3.21]], "Te": [[10.74, 14.06, 11.01], [12.53, 9.32, 2.43], [10.06, 6.83, 11.47], [11.66, 1.83, 7.92], [6.75, 6.19, 7.42], [12.67, 9.09, 9.33], [6.01, 13.23, 10.51], [4.53, 13.86, 12.81], [11.26, 10.46, 13.43], [1.83, 13.97, 10.3], [5.9, 1.97, 1.4], [8.49, 3.64, 5.13], [12.47, 3.18, 0.75], [13.99, 7.23, 11.71], [8.24, 3.34, 9.9], [13.88, 6.97, 1.95], [1.18, 3.52, 3.05], [6.61, 12.65, 3.52], [2.52, 8.04, 4.88], [3.5, 0.13, 4.66], [1.71, 9.05, 1.46], [12.58, 13.74, 0.17], [8.05, 13.16, 14.19], [10.73, 11.86, 3.86], [6.36, 5.1, 13.07], [1.42, 3.82, 13.1], [12.24, 3.43, 11.82], [10.43, 5.76, 7.4], [12.11, 11.31, 7.57], [3.59, 10.8, 12.61], [3.2, 6.68, 11.98], [10.02, 0.9, 2.33], [1.2, 11.51, 11.3], [2.87, 11.7, 1.34], [0.85, 2.32, 9.05], [8.48, 9.04, 2.21], [8.75, 10.72, 9.97], [5.27, 10.27, 6.77], [5.2, 1.92, 12.16], [8.47, 9.0, 6.14], [4.5, 3.5, 4.97], [12.86, 0.43, 4.04], [1.63, 1.36, 1.42], [9.25, 2.5, 13.42]]}}, "density": {"method": "The volume that VASP's r²SCAN+rVV10 gave after the learned potential's quench.", "known_error": "It was about 4% under the measured density in 32 chalcogenide glasses and films.", "g_per_cm3": 5.11}, "thermal_conductivity": {"method": "Calculated by the harmonic theory of Allen and Feldman, in r²SCAN+rVV10 without spin, by our plane-wave PAW DFT code. That relaxed the cell's atoms again at its volume, to 0.003 eV/Å, and found its force constants by perturbation theory, at 300 eV and Γ. They were interpolated to 4×4×4 wavevectors. The long-ranged forces of the Born charges are left out in this cell, where the filled and empty levels at that k-point, which may be a defect's, lie within 0.5 eV, and the levels there are smeared by 0.05 eV. A mode's diffusivity sums its couplings to the others by the heat flux, and we gave that sum's delta function a Gaussian's standard deviation of 0.36 meV, which is four spacings of the lower half of the modes. The modes have Bose–Einstein statistics, and the structure is frozen at every temperature. Anharmonicity, the long free paths of sound waves, any electrons' heat and a film's interfaces are left out.", "known_error": "It usually reads low, and it failed its check on changes. For about 35 chalcogenide glasses and films at room temperature, it gave a median of about 0.75 of the measured value, and 0.6 to 1.15 for eight in ten. Most bulk selenides read about 0.7, as did Ge₂Sb₂Te₅, the best-measured film, while one laboratory's films and two Te-rich glasses mostly read high. It followed the changes among bulk Ge–Ga–Se glasses, but among like tellurides it did worse than assuming none. Other temperatures are unchecked, and many such glasses soften or crystallise below 600 K.", "at_300_k_w_per_m_k": 0.117, "along_x_y_and_z_at_300_k_w_per_m_k": [0.107, 0.125, 0.12], "by_temperature_w_per_m_k": {"100 K": 0.109, "150 K": 0.114, "200 K": 0.116, "250 K": 0.117, "300 K": 0.117, "400 K": 0.118, "500 K": 0.118, "600 K": 0.118}}, "run_times": ["r²SCAN+rVV10 relaxation, perturbation theory and Allen–Feldman sums in our DFT code (100 atoms): 1,118 s on 16 vCPUs (AMD EPYC)."]}